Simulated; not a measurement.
{"formula": "LaY2Te3", "space_group": "P-3m1", "property": "orbital make-up of the electronic states", "method": {"name": "r²SCAN+rVV10, with Löwdin's projections of the states", "program": "our DFT code", "known_error": "In our tests on 61 crystals, our DFT code and VASP agreed within 0.05 eV on a centre and 1 point on a share nine times in ten, but another choice of orbitals often changes a share by 10 to 60% of itself, and typically moves a centre by 0.1 eV, or by 0.3 for an early metal's d and 0.7 for a metal's p."}, "notes": ["Our DFT code projects the states on free atoms' orbitals, made orthogonal by Löwdin's method, and our own script averages over energy, so counts and shares are approximate.", "A shell's centre is the mean energy of the middle 80% of its filled states, over all its element's atoms, and its marks are the means around their 10% and 90% points. Its count includes its share of the bonds, so a formally empty shell has one too.", "Energies are from the Fermi level, and states are counted down to −12 eV, or −17 for La 5d, Y 4d, Te 5s and Te 5p. A shell may have gaps between its marks, so its centre is a mean and needn't be a level. Weight in a distant band can pull a mark far out, and the centre too.", "Densities of states are of both spins, and are converged to about 5%, except beside narrow peaks and in dips. Those at the Fermi level are averaged over about 0.1 eV, so beside a steep edge they take in its tail.", "The rest of the states lies in shells that aren't named, such as most elements' outer s, or in no orbital, as between the atoms. Most metals' empty p shells aren't projected on, so their neighbours' counts and shares take in part of that weight.", "The d shells of La and Y are wide enough to take in part of the neighbours' states, so their weight in the filled states and at the Fermi level can be too high.", "The f shell of La is empty in the free atom, so its count is mixed in from other states, and its weight in the filled states and at the Fermi level depends much on the projection.", "These states are calculated without spin–orbit coupling, which would split Te 5p."], "values": {"filled_shells": {"La 5d": {"electrons_per_atom": 2.3, "centre_eV": null, "lower_mark_eV": null, "upper_mark_eV": -0.2}, "La 4f": {"electrons_per_atom": 0.2, "centre_eV": -1.83, "lower_mark_eV": -4.4, "upper_mark_eV": -0.1}, "Y 4d": {"electrons_per_atom": 2.2, "centre_eV": null, "lower_mark_eV": null, "upper_mark_eV": -0.3}, "Te 5s": {"electrons_per_atom": 1.6, "centre_eV": -12.74, "lower_mark_eV": -13.1, "upper_mark_eV": -12.5}, "Te 5p": {"electrons_per_atom": 4.5, "centre_eV": -4.46, "lower_mark_eV": -5.7, "upper_mark_eV": -3.5}}, "states_at_the_fermi_level_per_eV_per_atom": 0.58, "mean_states_per_eV_per_atom_in_ranges_from_the_fermi_level": {"−1.5 to 0 eV": 0.32, "−0.3 to 0 eV": 0.54, "0 to 0.3 eV": 0.66, "0 to 1.5 eV": 1.5}, "shares_at_the_fermi_level_percent": {"Y 4d": 51, "La 5d": 27, "La 4f": 7, "Te 5p": 6, "Te 5s": 1, "the rest": 8}, "states_at_the_fermi_level_per_eV_per_atom_of_its_element": {"La 5d": 0.93, "La 4f": 0.25, "Y 4d": 0.9, "Te 5s": 0.008, "Te 5p": 0.075}}, "structure": {"cell": {"a": 4.395, "c": 10.924}, "sites": [["La", "1a", 0, 0, 0], ["Y", "2d", "1/3", "2/3", 0.3375], ["Te", "1b", 0, 0, 0.5], ["Te", "2d", "1/3", "2/3", 0.8183]], "relaxed_in": "r²SCAN+rVV10", "starting_structure": "a calculated one from the Open Quantum Materials Database"}, "ground_state": {"method": "r²SCAN+rVV10", "program": "our DFT code", "energy_above_hull_meV_per_atom": 18, "magnetic_order": "none"}, "notes_on_the_results": {"notes": ["Part of La 5d lies far down, among the s bands, which pull its lower mark down to −8.7 eV, and can pull its centre too, which comes out at −3.02 eV, so neither is given as a value.", "Part of Y 4d lies far down, among the s bands, which pull its lower mark down to −9.2 eV, and can pull its centre too, which comes out at −3.36 eV, so neither is given as a value.", "Within 1.5 eV of the Fermi level the density of states, per eV and atom and averaged over about 0.1 eV, is highest (5.45) at the upper end of that range. Within 1.5 eV of the Fermi level it is lowest (0.10) at the lower end of that range."]}, "run_times": {"this_property": ["Our DFT code, r²SCAN+rVV10 single point with density of states (6 atoms, 324 k-points, 1,734-point k-mesh for the density of states): 14 s on 16 vCPUs (AMD EPYC)."]}}